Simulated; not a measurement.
{"formula": "Hf(BH4)4", "space_group": "P-43m", "property": "orbital make-up of the electronic states", "method": {"name": "r²SCAN+rVV10, with Löwdin's projections of the states", "program": "our DFT code", "known_error": "In our tests on 61 crystals, our DFT code and VASP agreed within 0.05 eV on a centre and 1 point on a share nine times in ten, but another choice of orbitals often changes a share by 10 to 60% of itself, and typically moves a centre by 0.1 eV, or by 0.3 for an early metal's d and 0.7 for a metal's p."}, "notes": ["Our DFT code projects the states on free atoms' orbitals, made orthogonal by Löwdin's method, and our own script averages over energy, so counts and shares are approximate.", "A shell's centre is the mean energy of the middle 80% of its filled states, over all its element's atoms, and its marks are the means around their 10% and 90% points. Its count includes its share of the bonds, so a formally empty shell has one too.", "Energies are from the valence-band top, and states are counted down to −12 eV, or −17 for Hf 5d and B 2p. A shell may have gaps between its marks, so its centre is a mean and needn't be a level. Weight in a distant band can pull a mark far out, and the centre too.", "The shares of the highest filled and the lowest empty state are means over any states that are degenerate with them. Those within 0.3 eV can differ, since a flatter band nearby can outweigh that state.", "The rest of the states lies in shells that aren't named, such as most elements' outer s, or in no orbital, as between the atoms. Most metals' empty p shells aren't projected on, so their neighbours' counts and shares take in part of that weight.", "These states are calculated without spin–orbit coupling, which would split Hf 5d.", "The remaining notes are on the crystal's structure and ground state.", "In a crystal of molecules, the gap in r²SCAN+rVV10 was typically 35 to 45% narrower than by G₀W₀ in our tests."], "structure": {"cell": {"a": 5.74}, "sites": [["Hf", "1a", 0, 0, 0], ["B", "4e", 0.2293, 0.2293, 0.2293], ["H", "4e", 0.3485, 0.3485, 0.3485], ["H", "12i", 0.2606, 0.2606, 0.0171]], "relaxed_in": "r²SCAN+rVV10", "starting_structure": "a calculated one from the Materials Project"}, "values": {"filled_shells": {"Hf 5d": {"electrons_per_atom": 2.6, "centre_eV": -2.75, "lower_mark_eV": -6.6, "upper_mark_eV": -1.4}, "B 2p": {"electrons_per_atom": 2.6, "centre_eV": -1.43, "lower_mark_eV": -2.7, "upper_mark_eV": -0.4}, "H 1s": {"electrons_per_atom": 0.9, "centre_eV": -2.64, "lower_mark_eV": -7.0, "upper_mark_eV": -0.5}}, "shares_within_0.3_eV_of_the_valence_band_top_percent": {"H 1s": 52, "B 2p": 46, "the rest": 1}, "shares_within_0.3_eV_of_the_conduction_band_bottom_percent": {"Hf 5d": 59, "B 2p": 21, "H 1s": 15, "the rest": 5}, "shares_of_the_highest_filled_state_percent": {"H 1s": 52, "B 2p": 46, "the rest": 1}, "shares_of_the_lowest_empty_state_percent": {"Hf 5d": 52, "B 2p": 22, "H 1s": 21, "the rest": 5}}, "ground_state": {"method": "r²SCAN+rVV10", "program": "our DFT code", "energy_above_hull_meV_per_atom": 0, "magnetic_order": "none"}, "run_times": {"this_property": ["Our DFT code, r²SCAN+rVV10 single point with density of states (21 atoms, 5×5×5 k-mesh, 10×10×10 k-mesh for the density of states): 9 s on 16 vCPUs (AMD EPYC)."]}}